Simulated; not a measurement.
{"material": "amorphous SiO₂/largely crystalline HfO₂ with an oxide layer of 50% P and 50% V, at 10.9×10¹⁴ cations/cm²", "family": "thinner and thicker dipole layers between amorphous silica and largely crystalline hafnia", "design": {"dopant": "P", "codopant": "V", "share": 50, "cations": 12}, "added_cations_1e14_per_cm2": {"P": 5.44, "V": 5.44}, "method": "Learned potentials made this structure. NEP89 quenched the two films, and PET-MAD relaxed them, and then, with every mass set to 25 u, melted the middle of the stack at 5000 K, held it at 3200 K for 4.5 ps, cooled it to 1400 K in 9 ps and then to 100 K, and relaxed it. r²SCAN at 500 eV (PAW, Γ point, dipole correction) then relaxed it for up to 12 steps, towards 0.12 eV/Å. Atoms tagged 0 stayed where the potentials put them, and those tagged 2 moved as one body. The undoped stacks' and crystalline oxides' values were calculated beforehand in the DFT code, with the same PAW files. A threshold shift is the vacuum step of a blank, which is the same stack with a layer of HfO₂, less this stack's. In trials with P alone, at eight cations a cell, no chain of bonds joined the silica to the hafnia in 3 of 16 cells. The shift of such a cell is that of two separate faces with the oxide between them, and not of a bonded gate stack. The blank's layer has as many cations as this one. What HSE06 adds to the blank is taken from a blank with eight. No cell was tested for whether bonds still join the silica to the hafnia.", "check_against_measurements": "At this dose the method failed its check. With La, Al and Y, mean shifts from the blank were 0.37 V off, where predicting no shift gives 0.29, though the three came out in the measured order. From the stack with no layer, which wasn't the check's zero, they were 0.20 V off. The measured values were interpolated or scaled from other doses, and the other elements and quantities are unchecked at this one. No measured shift was compared for P. No measured shift was compared for V.", "limits": "There is no silicon channel, gate metal or fixed charge, and the layer was put at the interface by hand. The potentials have no explicit long-range electrostatics. PET-MAD's energies favour large dipoles more than r²SCAN's do, so it probably exaggerates differences between layers. The slab's free faces can set its gap. The melt's height is fixed by an assumed volume for each oxide, which the added thickness mostly repeats.", "note": "This is one small glass. Its step scatters from glass to glass by 0.6 to 1.2 V, depending on the layer, so only the mean of many is a prediction. A state's shares are as the DFT code divides it among the atoms, and another division would give other shares.", "zero_of_the_shifts": "The blank only adds HfO₂ to HfO₂, which should shift nothing, yet its vacuum step lies 0.41 ± 0.05 V from that of the stack with no layer, for an unknown cause. So the zero of these shifts is unsure by about that much, and those from the blank were mostly more negative than the measured ones.", "r2SCAN": {"vacuum_step_hafnia_less_silica_eV": 0.059, "slab_gap_eV": 1.507, "highest_filled_state_shares": {"O": 0.95, "Si": 0.0, "Hf": 0.05, "P": 0.0, "V": 0.0}, "lowest_empty_state_shares": {"O": 0.23, "Si": 0.0, "Hf": 0.01, "P": 0.0, "V": 0.76}, "threshold_shift_V": -2.05, "largest_force_left_eV_per_angstrom": 0.342, "dopants": {"P": {"effective_coordination_number": 3.81, "oxygen_bond_angstrom": 1.535, "share_of_its_oxygens_on_Si": 0.25, "share_of_its_oxygens_on_Hf": 0.3}, "V": {"effective_coordination_number": 3.94, "oxygen_bond_angstrom": 1.732, "share_of_its_oxygens_on_Si": 0.05, "share_of_its_oxygens_on_Hf": 0.55}}, "Si_O_Si_bridges": 45, "oxygens_on_one_Si": 6, "O_O_bonds": 0}, "structure_from_the_learned_potentials": {"cell_angstrom": [10.5, 10.5, 33.0], "elements": "O O Si O Si Si Si O O O O Si O O O O O O O Si O Si O Si O Si Si O O Si O Si O O O O O Si O O Si O Si Si O O Si O O O O Si Si O O O Si O Si O O O O O O O O Si O Si Si O Hf O O Hf O Hf O O Hf O Hf O O O O O Hf Hf O O Hf O O O O Hf O O Hf O O O O O O O Hf Hf O O O O Hf O Hf O Hf Hf O O Hf Hf Hf O O Hf O O Hf O Hf O O O O Hf O Hf O O O O P O O O P O O P O O O O O O P O P O V O O O O P V O O O O V O O O O V V O O O O V O", "tags": "011100011011011010010101011011011011110001000101111110110001100010011101221111111222212112211211212112111122122121222221122211212222211122112121111111111111111111111111111111111111111111", "positions_angstrom": [[1.367, 3.552, 9.434], [3.172, 5.426, 10.433], [6.749, 5.04, 9.945], [4.275, 3.306, 13.587], [2.68, 0.043, 7.639], [1.785, 3.06, 7.938], [7.221, 2.867, 6.323], [7.201, 0.675, 16.488], [8.902, 8.916, 11.317], [1.906, 1.447, 7.871], [6.36, 9.619, 11.933], [4.288, 6.323, 11.222], [5.672, 4.278, 9.026], [2.847, 7.432, 14.826], [4.241, 5.853, 12.766], [3.459, 10.0, 8.985], [3.926, 9.351, 16.123], [0.466, 3.497, 7.013], [2.461, 7.602, 8.965], [3.154, 9.035, 14.745], [6.526, 1.433, 5.922], [3.252, 6.187, 15.763], [8.234, 2.994, 7.675], [7.681, 9.927, 10.987], [9.153, 5.465, 6.945], [4.937, 4.782, 13.767], [8.823, 1.327, 13.041], [6.089, 9.77, 7.156], [8.262, 0.848, 11.584], [5.238, 10.306, 12.886], [8.081, 5.749, 9.264], [0.024, 8.788, 11.223], [0.968, 4.701, 11.773], [5.876, 3.805, 6.536], [1.815, 9.928, 14.603], [0.256, 7.194, 11.518], [5.829, 6.135, 10.733], [2.125, 4.216, 10.717], [10.291, 7.312, 8.258], [7.688, 7.738, 7.733], [4.943, 3.433, 7.847], [10.381, 1.178, 13.368], [8.811, 6.591, 8.066], [9.366, 3.856, 6.793], [3.839, 0.305, 6.491], [3.877, 7.903, 11.043], [5.399, 0.698, 6.888], [4.106, 9.3, 13.438], [7.177, 3.911, 11.039], [6.538, 4.718, 13.509], [0.017, 6.026, 13.928], [10.41, 5.813, 12.282], [7.736, 4.193, 12.527], [5.242, 8.067, 8.946], [3.055, 3.028, 11.288], [1.944, 7.99, 18.944], [3.756, 8.474, 9.517], [8.5, 3.417, 5.403], [6.584, 8.789, 8.323], [4.689, 1.116, 12.126], [5.559, 1.905, 19.551], [1.533, 9.385, 7.343], [3.312, 3.668, 7.636], [7.314, 9.8, 9.372], [10.023, 9.854, 19.136], [0.505, 9.265, 9.735], [5.182, 1.82, 8.078], [1.226, 0.274, 13.34], [8.357, 2.858, 13.208], [3.59, 2.236, 12.568], [1.046, 8.33, 8.521], [0.973, 9.728, 12.133], [8.473, 9.709, 26.062], [4.975, 0.644, 27.589], [2.362, 1.416, 13.175], [1.355, 9.851, 19.726], [9.362, 8.502, 21.366], [4.744, 5.702, 21.028], [6.63, 8.547, 22.524], [3.407, 5.529, 22.556], [9.85, 1.454, 23.807], [10.22, 5.577, 25.781], [1.468, 4.458, 26.066], [3.223, 0.321, 25.778], [3.221, 5.568, 25.771], [8.976, 7.081, 23.621], [10.223, 0.326, 25.77], [9.145, 10.048, 23.826], [9.006, 4.105, 20.275], [6.723, 7.044, 27.163], [1.471, 0.643, 27.591], [1.14, 6.936, 23.351], [3.258, 7.502, 23.425], [1.468, 3.085, 27.54], [1.353, 4.373, 24.004], [9.802, 5.424, 21.397], [4.968, 3.086, 27.544], [10.24, 5.45, 23.309], [3.22, 3.042, 25.584], [7.564, 3.1, 21.241], [5.287, 9.161, 21.244], [8.47, 5.896, 27.597], [4.035, 7.622, 21.457], [1.378, 1.551, 23.634], [8.95, 0.819, 21.326], [4.762, 3.554, 21.39], [10.221, 8.299, 25.583], [6.722, 8.298, 25.58], [6.845, 3.54, 23.229], [10.222, 7.047, 27.168], [4.972, 5.895, 27.585], [8.054, 5.232, 18.979], [10.223, 3.05, 25.582], [7.101, 9.953, 20.152], [3.223, 7.041, 27.159], [3.222, 8.294, 25.575], [10.223, 1.793, 27.164], [6.724, 0.325, 25.772], [6.723, 1.791, 27.168], [2.488, 0.181, 22.696], [3.83, 1.769, 22.79], [8.473, 0.643, 27.59], [1.472, 9.708, 26.062], [3.222, 1.791, 27.168], [10.348, 8.55, 23.175], [5.025, 3.976, 24.022], [8.471, 8.338, 27.536], [3.123, 3.643, 23.294], [4.971, 8.336, 27.533], [8.474, 3.085, 27.538], [4.971, 4.453, 26.065], [6.723, 5.572, 25.774], [8.472, 4.46, 26.068], [6.47, 3.26, 17.287], [6.116, 1.034, 21.897], [8.399, 4.61, 23.958], [1.474, 8.337, 27.534], [4.973, 9.707, 26.062], [4.092, 9.453, 23.127], [6.855, 6.999, 23.625], [1.474, 5.896, 27.592], [4.956, 6.931, 24.177], [6.717, 3.046, 25.587], [10.162, 4.343, 16.649], [0.669, 5.379, 16.673], [5.836, 0.422, 14.327], [1.175, 5.746, 18.132], [8.024, 2.033, 23.685], [9.966, 7.182, 14.817], [6.89, 8.929, 15.261], [6.741, 7.151, 17.042], [7.774, 7.965, 16.248], [3.082, 5.825, 19.674], [1.526, 9.45, 24.032], [3.781, 0.271, 20.833], [1.413, 9.226, 21.607], [0.205, 3.138, 19.734], [1.261, 1.166, 20.876], [0.861, 2.654, 21.05], [6.084, 7.241, 20.128], [2.441, 6.613, 18.6], [8.245, 0.33, 14.239], [4.731, 1.791, 21.177], [3.373, 6.692, 17.327], [2.447, 0.174, 18.23], [10.109, 8.506, 14.238], [8.792, 8.801, 16.862], [7.066, 0.01, 15.164], [6.424, 1.839, 17.924], [8.427, 6.885, 15.216], [7.992, 1.777, 18.98], [6.456, 5.525, 22.257], [5.533, 5.233, 18.934], [6.737, 6.347, 18.784], [2.087, 3.443, 21.422], [1.985, 5.123, 15.849], [4.837, 1.155, 17.284], [8.349, 7.688, 19.126], [8.689, 9.037, 19.944], [3.992, 10.215, 17.68], [10.223, 2.855, 22.107], [4.538, 5.373, 15.242], [0.223, 6.851, 16.183], [8.88, 5.308, 12.232], [7.58, 1.254, 20.627], [4.746, 9.35, 18.852]]}, "structure_after_r2SCAN": {"cell_angstrom": [10.5, 10.5, 33.0], "elements": "O O Si O Si Si Si O O O O Si O O O O O O O Si O Si O Si O Si Si O O Si O Si O O O O O Si O O Si O Si Si O O Si O O O O Si Si O O O Si O Si O O O O O O O O Si O Si Si O Hf O O Hf O Hf O O Hf O Hf O O O O O Hf Hf O O Hf O O O O Hf O O Hf O O O O O O O Hf Hf O O O O Hf O Hf O Hf Hf O O Hf Hf Hf O O Hf O O Hf O Hf O O O O Hf O Hf O O O O P O O O P O O P O O O O O O P O P O V O O O O P V O O O O V O O O O V V O O O O V O", "tags": "011100011011011010010101011011011011110001000101111110110001100010011101221111111222212112211211212112111122122121222221122211212222211122112121111111111111111111111111111111111111111111", "positions_angstrom": [[1.367, 3.552, 9.434], [3.203, 5.442, 10.394], [6.755, 5.043, 9.94], [4.37, 3.331, 13.545], [2.68, 0.043, 7.639], [1.785, 3.06, 7.938], [7.221, 2.867, 6.323], [7.404, 0.857, 16.338], [8.972, 8.917, 11.324], [1.906, 1.447, 7.871], [6.47, 9.663, 11.916], [4.312, 6.331, 11.207], [5.672, 4.278, 9.026], [3.075, 7.538, 14.784], [4.3, 5.839, 12.736], [3.459, 10.0, 8.985], [4.085, 9.543, 16.09], [0.466, 3.497, 7.013], [2.461, 7.602, 8.965], [3.317, 9.154, 14.741], [6.526, 1.433, 5.922], [3.466, 6.303, 15.737], [8.234, 2.994, 7.675], [7.772, 9.945, 10.96], [9.153, 5.465, 6.945], [5.041, 4.799, 13.742], [8.974, 1.36, 12.924], [6.089, 9.77, 7.156], [8.402, 0.876, 11.467], [5.37, 10.402, 12.844], [8.081, 5.749, 9.264], [0.097, 8.786, 11.243], [1.044, 4.688, 11.769], [5.876, 3.805, 6.536], [1.928, 9.971, 14.568], [0.342, 7.184, 11.476], [5.849, 6.153, 10.704], [2.177, 4.217, 10.694], [10.291, 7.312, 8.258], [7.688, 7.738, 7.733], [4.943, 3.433, 7.847], [10.537, 1.226, 13.232], [8.811, 6.591, 8.066], [9.366, 3.856, 6.793], [3.839, 0.305, 6.491], [3.888, 7.911, 11.041], [5.399, 0.698, 6.888], [4.237, 9.421, 13.41], [7.224, 3.928, 11.02], [6.64, 4.734, 13.473], [0.155, 6.036, 13.898], [10.502, 5.818, 12.266], [7.828, 4.215, 12.492], [5.242, 8.067, 8.946], [3.143, 3.044, 11.224], [2.231, 8.207, 18.897], [3.756, 8.474, 9.517], [8.5, 3.417, 5.403], [6.584, 8.789, 8.323], [4.834, 1.189, 12.033], [6.067, 2.376, 19.404], [1.533, 9.385, 7.343], [3.312, 3.668, 7.636], [7.314, 9.8, 9.372], [10.32, 10.302, 18.667], [0.505, 9.265, 9.735], [5.182, 1.82, 8.078], [1.362, 0.287, 13.281], [8.48, 2.878, 13.121], [3.711, 2.268, 12.507], [1.046, 8.33, 8.521], [1.11, 9.731, 12.074], [9.001, 10.237, 25.894], [5.503, 1.172, 27.421], [2.515, 1.409, 13.109], [1.517, 10.027, 19.693], [10.226, 9.157, 20.956], [5.199, 6.07, 20.913], [7.187, 8.914, 22.303], [3.88, 5.882, 22.453], [10.551, 2.068, 23.669], [10.748, 6.104, 25.612], [1.996, 4.985, 25.898], [3.751, 0.849, 25.609], [3.749, 6.096, 25.603], [9.539, 7.706, 23.338], [10.751, 0.854, 25.601], [9.813, 10.695, 23.478], [9.786, 4.547, 20.105], [7.251, 7.572, 26.994], [1.999, 1.171, 27.422], [1.688, 7.485, 23.304], [3.824, 7.865, 23.311], [1.996, 3.613, 27.372], [1.841, 4.861, 23.829], [10.48, 5.851, 21.289], [5.496, 3.614, 27.376], [10.774, 6.042, 23.225], [3.748, 3.57, 25.416], [8.226, 3.603, 20.92], [5.792, 9.485, 21.079], [8.998, 6.424, 27.428], [4.508, 7.97, 21.338], [2.118, 2.198, 23.422], [9.519, 1.282, 20.738], [5.422, 3.978, 21.325], [10.749, 8.827, 25.415], [7.25, 8.826, 25.411], [7.348, 4.026, 22.988], [10.75, 7.574, 27.0], [5.5, 6.423, 27.417], [8.658, 5.704, 18.936], [10.751, 3.578, 25.414], [7.514, 10.466, 19.972], [3.751, 7.569, 26.991], [3.75, 8.822, 25.407], [10.752, 2.321, 26.996], [7.252, 0.853, 25.604], [7.251, 2.319, 26.999], [3.125, 0.628, 22.538], [4.556, 2.138, 22.773], [9.001, 1.171, 27.422], [2.0, 10.236, 25.893], [3.75, 2.319, 27.0], [10.942, 9.132, 22.935], [5.547, 4.406, 23.867], [9.0, 8.866, 27.368], [3.609, 3.972, 23.201], [5.499, 8.864, 27.365], [9.002, 3.613, 27.37], [5.5, 4.981, 25.897], [7.251, 6.1, 25.606], [9.0, 4.988, 25.9], [6.618, 3.545, 16.981], [6.858, 1.69, 21.799], [8.839, 5.29, 23.779], [2.002, 8.864, 27.366], [5.501, 10.235, 25.893], [4.649, 9.832, 22.996], [7.433, 7.389, 23.473], [2.002, 6.423, 27.423], [5.53, 7.333, 24.048], [7.245, 3.574, 25.419], [10.352, 4.58, 16.739], [0.886, 5.589, 16.686], [6.009, 0.567, 14.23], [1.423, 6.013, 18.116], [8.786, 2.744, 23.496], [10.152, 7.262, 14.728], [7.045, 9.061, 15.182], [7.045, 7.353, 16.994], [8.013, 8.143, 16.122], [3.446, 6.068, 19.609], [1.999, 10.115, 23.876], [4.497, 0.718, 20.756], [2.131, 9.566, 21.528], [0.945, 3.501, 19.482], [1.795, 1.418, 20.694], [1.528, 2.94, 20.797], [6.53, 7.582, 20.018], [2.74, 6.839, 18.566], [8.41, 0.346, 14.09], [5.378, 2.228, 21.169], [3.63, 6.869, 17.264], [2.736, 0.33, 18.272], [10.3, 8.524, 14.021], [9.09, 8.994, 16.598], [7.241, 0.14, 15.062], [6.683, 2.181, 17.752], [8.617, 7.002, 15.118], [8.374, 2.142, 18.539], [6.952, 5.959, 22.095], [6.066, 5.476, 18.93], [7.224, 6.642, 18.751], [2.811, 3.625, 21.205], [2.175, 5.274, 15.854], [5.085, 1.34, 17.27], [8.665, 8.227, 19.004], [9.115, 9.608, 19.703], [4.257, 10.406, 17.668], [10.854, 3.204, 21.792], [4.7, 5.424, 15.206], [0.442, 7.028, 16.087], [8.967, 5.337, 12.198], [8.1, 1.835, 20.252], [5.086, 9.532, 18.786]]}, "run_times": ["melt and quench of 2 cells with the learned potential PET-MAD, 64 runs (186 atoms): 2,482 to 6,458 s each on 4 vCPUs (AMD EPYC, Intel Xeon).", "r²SCAN relaxation, 127 runs (186 atoms): 178 to 1,046 s each on 16 vCPUs (AMD EPYC, Intel Xeon).", "HSE06 single point, 4 runs (186 atoms): 775 to 1,343 s each on 16 vCPUs (AMD EPYC, Intel Xeon)."]}